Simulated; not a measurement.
{"formula": "Rb2AgCl7", "space_group": "C2/m", "property": "Bader charges", "method": {"name": "r²SCAN+rVV10, with Bader's analysis of the density", "program": "our DFT code", "known_error": "In our tests on over 100 crystals, our DFT code's and VASP's mean charges of an element differed by 0.01 e in the median, and by about 0.3 e at most, in perchlorates, where our DFT code's match a calculation with all the electrons."}, "notes": ["Sites are numbered by element in the order of the structure's list, and are given only where an element's atoms differ by 0.05 e or more.", "A Bader charge is not an oxidation state: in a salt it's usually smaller, and in an alloy it also counts how the atoms share the space.", "Our own script averages the atoms' charges, and gives any maximum of the density on a bond between two like atoms of a non-metal or metalloid to those atoms.", "The remaining notes are on the crystal's structure and ground state.", "DFT overbinds the Cl₃⁻ ion. In our test of the free ion, Cl⁻ and Cl₂ bind by 1.07 eV in CCSD(T), but by 1.50 in r²SCAN and 1.29 in HSE06. So a crystal that holds it can seem more stable than it is, by about that difference for each ion. In our tests on three salts of Br₃⁻ and I₃⁻, which are measured from the solid halogens, r²SCAN and HSE06 differed by under 0.1 eV, against 0.6 to 0.7 for those of F₃⁻.", "r²SCAN+rVV10 puts Cu's and Ag's filled d levels too high, so such a compound's gap is typically 1 to 2 eV too narrow, and can close."], "structure": {"cell": {"a": 11.586, "b": 6.823, "c": 8.531, "beta": 121}, "sites": [["Rb", "4i", 0.2648, 0, 0.7506], ["Ag", "2a", 0, 0, 0], ["Cl", "2d", 0, 0.5, 0.5], ["Cl", "4i", 0.2699, 0, 0.3626], ["Cl", "8j", 0.0527, 0.2398, 0.8542]], "relaxed_in": "r²SCAN+rVV10", "starting_structure": "a calculated one from the Alexandria database"}, "values": {"mean_charges_e": {"Rb": 0.88, "Ag": 0.91, "Cl": -0.38}, "charges_of_unlike_sites_e": {"Cl1": 0.01, "Cl2": -0.42, "Cl3": -0.46}, "mean_basin_volumes_Å3": {"Rb": 27.9, "Ag": 16.0, "Cl": 29.9}}, "ground_state": {"method": "r²SCAN+rVV10", "program": "our DFT code", "energy_above_hull_meV_per_atom": 28, "magnetic_order": "none"}, "notes_on_the_results": {"notes": ["The basins leave out 3% of the cell, where the density is under 0.001 electrons per bohr³."]}, "run_times": {"this_property": ["Our DFT code, r²SCAN+rVV10 single point with Bader charges (10 atoms, 144 k-points): 9 s on 16 vCPUs (AMD EPYC)."]}}